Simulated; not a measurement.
{"formula": "AuBrF", "space_group": "Imma", "property": "band gap", "method": {"name": "HSE06, without phonons or spin–orbit coupling, but for the values that name the coupling", "program": "dft", "known_error": "In our tests HSE06 closed several narrow gaps, of up to 0.3 eV, and an optical one of 0.75 eV. A zero can also be false where the real crystal has a lower symmetry."}, "notes": ["The calculation keeps the crystal's symmetry, so it could miss a gap that needs orbitals or charges to order, or atoms to pair."], "caution": "The crystal's structure or ground state is in some doubt; see the notes after the results.", "values": {"band_gap_eV": 0.0, "band_gap_with_spin_orbit_eV": 0.0}, "structure": {"cell": {"a": 5.287, "b": 5.234, "c": 10.347}, "sites": [["Au", "4e", 0, 0.25, 0.1303], ["Br", "4e", 0, 0.25, 0.3653], ["F", "4e", 0, 0.25, 0.9372]], "relaxed_in": "r²SCAN+rVV10", "starting_structure": "a calculated one from the Alexandria database"}, "ground_state": {"method": "r²SCAN+rVV10", "program": "dft", "energy_above_hull_meV_per_atom": 71, "band_gap_eV": 0.0, "band_gap_with_spin_orbit_eV": 0.0, "magnetic_order": "none"}, "notes_on_the_results": {"notes": ["When HSE06 is made self-consistent with spin–orbit coupling, there is still no gap.", "The remaining notes are on the crystal's structure and ground state.", "In our runs, under 1% of the halogen-rich crystals that began from a measured structure were metals without moments. So the real crystal may distort, split its valences or take moments, and have a gap, though HSE06 seldom opened one in such a metal's own structure."]}, "run_times": {"this_property": ["HSE06 single point with band energies (6 atoms, 5×5×5 k-mesh, bands at 7 k-points): 13 s on 16 vCPUs (AMD EPYC).", "r²SCAN+SOC single point with band energies (6 atoms, 200 k-points, with a search for the band edges over many further k-points): 15 s on 16 vCPUs (Intel Xeon).", "HSE06+SOC single point with band energies (6 atoms, 5×5×5 k-mesh, bands at 2 k-points): 2.8 min on 16 vCPUs (Intel Xeon).", "r²SCAN single point, 2 runs (6 atoms): 5 s (72 k-points) and 12 s (600 k-points) on 4 vCPUs (AMD EPYC).", "r²SCAN single point with band energies (6 atoms, 320 k-points, bands at 258 k-points): 7 s on 16 vCPUs (Intel Xeon).", "Together these used 55 vCPU-minutes."]}}